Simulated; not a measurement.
{"property": "formation energy and charge levels of a defect in a 2D semiconductor or insulator", "host": "monolayer SnSe₂ (1T)", "formula": "SnSe2", "defect": "an adatom of N", "symbol": "N_ad", "series": ["Adatoms on monolayer SnSe₂, with what is put in changing", "Monolayers with N as an adatom, with the host changing"], "method": "Plane-wave PAW DFT in our DFT code, on a free-standing monolayer that repeats only in its plane, with no symmetry and no vibrations. r²SCAN+rVV10 made 108 rough relaxations in a cell of 36 sites at one k-point, from different sites, remade bonds, random moves and net spins, and from the lowest neutral shapes among 120 relaxations in the learned potential PET-MAD and in another. r²SCAN+rVV10 relaxed the lowest few at each charge in the main cell of 108 sites at Γ, and HSE06, which has no dispersion here, relaxed the lowest few of those, and each charge's shape at the next. r²SCAN+rVV10 also tried HSE06's lowest. rev-vdW-DF2 relaxed only r²SCAN+rVV10's lowest, or failing that HSE06's. Each of these three functionals has its own lattice, which is held. Forces were brought under 0.025 eV/Å. The charges from −2 to +2 were tried. The screened hybrid is a single point on HSE06's structure. It is r²SCAN with a share of exact exchange that follows the sheet's calculated screening, from 10% at short range to 100% at long range. Spin–orbit coupling is only in the values that name it, which are single points with any moment along the normal. Each listed charge's lowest state in the main cell was tested by our DFT code's search for lower electronic states. A charged cell is corrected to a lone defect by our own form of the dielectric-slab correction (after Komsa and others, Phys. Rev. X 4, 031044), with r²SCAN+rVV10's static polarisabilities and the far atoms' potentials.", "lab_check_and_known_error": "This kind missed its lab check for levels, sites and ionisation energies, and passed it for the type of doping. The levels were measured by tunnelling in Mo and W dichalcogenides on substrates, while these sheets are free, and are themselves uncertain by 0.1 to 0.35 eV. With spin–orbit shifts added, HSE06's one-electron levels missed 21 measured depths by 0.30 eV on average (14% of the gap, against a mark of 10%), mostly by being shallower, and ordered 87% of clearly different pairs rightly. Its charge transition levels missed 12 by 0.29 eV (15%), the screened hybrid's by 0.27 (14%), and both ordered only 55% rightly. HSE06 had the measured type of doping in 24 of 26 cases, and the site, shape or spin in 10 of 14, some of them measured on thicker crystals, and two hosts' ionisation energies missed by 3% on average. Before doubtful measurements were set aside those were 25 of 29, 10 of 15 and, for three hosts, 6%. No formation energy was checked against a measurement. In r²SCAN+rVV10, and mostly in Mo and W dichalcogenides, a cell about twice as large moved formation energies and levels by 0.02 eV on average (under 1% of the mean energy or gap), though a shallow carrier's can move by 0.2. In that functional VASP repeated 49 formation energies to 0.02 eV on average (0.7% of their mean size), and 99 levels to under 0.01 eV (0.3% of the gap). In 59 cases from across this kind, a search with three times the starts found an HSE06 state that was over 0.1 eV lower (4% of a typical gap) at 10 of 195 charges, by up to 0.85 eV, though at none in a Mo or W dichalcogenide.", "definitions": "A defect counts as named while its guests stay near their sites and no other atom leaves its own by most of a bond. Other defects of the same atoms, such as swaps, weren't searched in full. Charge transition levels are thermodynamic, between the lowest shapes and spins found at each charge, and include the weakly screened energy of charging a sheet in vacuum. Of the band gaps, only the screened hybrid's and G₀W₀'s have that energy too, so a level just beyond another method's edge (a negative depth) can be inside a free sheet's gap. The screened hybrid's depths can be a few tenths of an eV too large, as its gap is mostly wider than G₀W₀'s and lacks spin–orbit coupling. A substrate or a dielectric would narrow the gap, and make donors and acceptors shallower. A carrier spreads over the cell if its mean weight on the outer half of the atoms is over 60% of that on all. A charge that is only such a carrier isn't counted, and a method that doesn't hold a charge has no value for its levels. A defect that is positive at mid-gap acts as a donor, and one that is negative as an acceptor, while a neutral one may still be a deep trap. There two charges are given where a level lies within 0.1 eV, and a neutral defect's spread carrier counts as given up. The screening length is 2π times the in-plane polarisability. One-electron levels are Kohn–Sham eigenvalues above that method's valence band, aligned by the far atoms with no charge correction. They're among the ten bands on either side of the last filled one, less those that spread over the cell. Without spin or spin–orbit coupling each holds two electrons. HSE06's solid reservoirs have r²SCAN+rVV10's cells, which are scaled to its own minimum unless they hold layers, chains or molecules. In a limit that is rich in one of the host's elements, the monolayer sets the other's, and no further compound is considered. A method in which the monolayer is unstable against its elements has no such limits. Heights count from the bent sheet, and nearest atoms are in Å from the defect's middle, with z along the normal. Moments are Hirshfeld's. A small v is a vacancy.", "notes": ["In HSE06 and r²SCAN+rVV10 neutral N_ad is metastable, since the same atoms are lower as another defect, which is described at the end. No barrier between them was calculated, and no other neutral value is of that form.", "At the charge +1 the atoms ended as another defect than HSE06's, or didn't settle, in rev-vdW-DF2, so those values are left out.", "At the charge -2, r²SCAN+rVV10 didn't hold a further electron at the defect.", "The charge +3 wasn't tried, and may be stable too.", "In the screened hybrid the charge +2 is stable over less than 0.15 eV, which is within the method's error.", "In HSE06 the charge -1 is stable over less than 0.15 eV, which is within the method's error."], "host_values": {"lattice_constants_Å": {"HSE06": [3.823], "r²SCAN+rVV10": [3.815], "rev-vdW-DF2": [3.848]}, "bonds_in_HSE06_Å": {"Sn–Se": [2.7]}, "band_gap_eV": {"HSE06": 1.52, "screened hybrid": 2.36, "r²SCAN+rVV10": 1.1, "rev-vdW-DF2": 0.71, "r²SCAN+rVV10 with spin–orbit coupling": 1.08, "G₀W₀ from r²SCAN, on HSE06's structure": 2.19}, "valence_band_from_the_vacuum_eV": {"HSE06": -6.58, "screened hybrid": -7.05, "r²SCAN+rVV10": -6.34, "rev-vdW-DF2": -6.17, "r²SCAN+rVV10 with spin–orbit coupling": -6.29}, "static_screening_length_in_r²SCAN+rVV10_Å": 57.8, "carriers_trapped_by_the_perfect_sheet": {"about": "In the same cells and methods, the sheet with no defect was searched for a pair of holes or of electrons that traps itself, from joined atoms and broken bonds, and in HSE06 for a single carrier, from a few distortions. A positive depth means that they are lower trapped than in the band, and a negative one that the state is metastable. No barrier to trapping was calculated, and none of this was checked against a measurement.", "states": [{"carriers": "two holes", "structure_in_HSE06": "Of the host's atoms, these have drawn together: Se–Se from 3.82 to 2.39 Å. Of the host's atoms, these have drawn apart: Se–Sn from 2.70 to 3.85 Å (×2). The sheet bends by 0.2 Å across the cell.", "transition": "(+2/0)", "above_the_valence_band_eV": {"HSE06": -0.08, "screened hybrid": 0.24, "r²SCAN+rVV10": -0.44}}]}, "formation_energy_eV_per_formula_unit": {"HSE06": -1.22, "r²SCAN+rVV10": -1.11, "rev-vdW-DF2": -0.81}}, "formation_energy_when_neutral_eV": {"caution": "Some of these results are doubtful; see the notes after them.", "from N₂ gas": {"HSE06": 3.12, "r²SCAN+rVV10": 2.81, "rev-vdW-DF2": 2.57}, "notes_on_the_results": {"caution": ["At the charge 0 the same atoms were 0.6 eV lower as another defect, in HSE06, which isn't counted."]}}, "energy_released_as_the_free_neutral_atom_joins_the_sheet_eV": {"HSE06": 1.79, "r²SCAN+rVV10": 1.99, "rev-vdW-DF2": 2.59}, "charge_with_the_Fermi_level_at_mid_gap": {"HSE06": "0", "screened hybrid": "0", "r²SCAN+rVV10": "0"}, "charges_stable_within_the_gap": {"HSE06": [1, 0, -1], "screened hybrid": [2, 1, 0, -1]}, "charge_transition_levels": [{"transition": "(+2/+1)", "caution": "Some of these results are doubtful; see the notes after them.", "from_the_vacuum_eV": {"HSE06": -6.63, "screened hybrid": -6.75, "r²SCAN+rVV10": -6.76, "r²SCAN+rVV10 with spin–orbit coupling": -6.75}, "above_the_valence_band_eV": {"HSE06": -0.05, "screened hybrid": 0.3, "r²SCAN+rVV10": -0.43, "r²SCAN+rVV10 with spin–orbit coupling": -0.46}, "below_the_conduction_band_eV": {"HSE06": 1.57, "screened hybrid": 2.06, "r²SCAN+rVV10": 1.53, "r²SCAN+rVV10 with spin–orbit coupling": 1.53}, "notes_on_the_results": {"caution": ["In HSE06 and the screened hybrid the perfect sheet's own level for trapped holes is deeper than this one or within 0.2 eV of it, so in this step the defect holds them little better, if at all. At the charge +2 the same atoms were 0.4 eV lower as another defect, in HSE06, which isn't counted. At the charge +1 the same atoms were 0.3 eV lower as another defect, in r²SCAN+rVV10's rough search, which isn't counted."]}}, {"transition": "(+1/0)", "caution": "Some of these results are doubtful; see the notes after them.", "from_the_vacuum_eV": {"HSE06": -6.08, "screened hybrid": -6.24, "r²SCAN+rVV10": -6.17, "r²SCAN+rVV10 with spin–orbit coupling": -6.17}, "above_the_valence_band_eV": {"HSE06": 0.5, "screened hybrid": 0.8, "r²SCAN+rVV10": 0.16, "r²SCAN+rVV10 with spin–orbit coupling": 0.13}, "below_the_conduction_band_eV": {"HSE06": 1.02, "screened hybrid": 1.56, "r²SCAN+rVV10": 0.94, "r²SCAN+rVV10 with spin–orbit coupling": 0.95}, "notes_on_the_results": {"caution": ["At the charge +1 the same atoms were 0.3 eV lower as another defect, in r²SCAN+rVV10's rough search, which isn't counted. At the charge 0 the same atoms were 0.6 eV lower as another defect, in HSE06, which isn't counted."]}}, {"transition": "(0/-1)", "caution": "Some of these results are doubtful; see the notes after them.", "from_the_vacuum_eV": {"HSE06": -5.19, "screened hybrid": -5.23, "r²SCAN+rVV10": -5.28, "rev-vdW-DF2": -5.45, "r²SCAN+rVV10 with spin–orbit coupling": -5.26}, "above_the_valence_band_eV": {"HSE06": 1.39, "screened hybrid": 1.81, "r²SCAN+rVV10": 1.06, "rev-vdW-DF2": 0.72, "r²SCAN+rVV10 with spin–orbit coupling": 1.03}, "below_the_conduction_band_eV": {"HSE06": 0.14, "screened hybrid": 0.55, "r²SCAN+rVV10": 0.04, "rev-vdW-DF2": -0.01, "r²SCAN+rVV10 with spin–orbit coupling": 0.05}, "notes_on_the_results": {"caution": ["The defect overlaps its images, so this value depends on the cell's size. In r²SCAN+rVV10 it moves by +0.13 eV from Γ to the zone's boundary. At the charge 0 the same atoms were 0.6 eV lower as another defect, in HSE06, which isn't counted. At the charge -1 the same atoms were 0.8 eV lower as another defect, in r²SCAN+rVV10's rough search, which isn't counted."]}}], "agreement_of_the_methods": "HSE06, r²SCAN+rVV10 and rev-vdW-DF2 agree on the sign of the formation energy from the elements, and span 0.55 eV, or 18% of the largest. HSE06, screened hybrid and r²SCAN+rVV10 agree on its charge at mid-gap. From the vacuum, the 3 functionals' (+2/+1) levels span 0.13 eV, or 9% of HSE06's gap. From the vacuum, the 3 functionals' (+1/0) levels span 0.16 eV, or 11% of HSE06's gap. From the vacuum, the 4 functionals' (0/-1) levels span 0.26 eV, or 17% of HSE06's gap.", "states": [{"charge": 2, "method": "HSE06", "net_spin_μB": 1, "structure": "One N lies 1.00 Å beyond the sheet's outer plane of atoms, bridging two atoms, with 2 Se at 1.81 Å. Of the host's atoms, these have drawn apart: Se–Sn from 2.70 to 3.63 Å (×2).", "largest_moments_μB": ["N 0.51", "Se 0.10", "Se 0.10", "Se 0.08"], "Bader_charges_e": ["N -0.87"], "one_electron_levels_in_the_gap_eV": {"HSE06": ["0.06: up, filled, 77% on Se, 15% on N, 8% on Sn", "1.42: down, empty, 62% on Se, 27% on Sn, 11% on N"], "r²SCAN+rVV10 with spin–orbit coupling": ["0.05: filled", "0.91: empty"]}, "charge_correction_eV": 2.17, "nearest_atoms": ["N 0.00 0.00 2.64", "Se -1.32 1.02 1.93", "Se 0.22 -1.65 1.93", "Se 2.38 1.37 1.70", "Sn -1.67 -0.96 -0.01", "Sn 0.45 2.44 0.16", "Sn 2.34 -0.83 0.15", "Se 0.36 0.21 -1.36"]}, {"charge": 1, "method": "HSE06", "net_spin_μB": 0, "structure": "One Se lies 0.32 Å outwards and 1.34 Å sideways from a site of Se, with 1 N at 1.67 Å, 1 Sn at 2.64 Å and 1 Se at 2.70 Å. From it, that site's other neighbours are 2 Sn at 3.39 and 4.12 Å. One N lies 0.20 Å outwards and 0.86 Å sideways from a site of Se, with 1 Se at 1.67 Å and 1 Sn at 2.10 Å. Of the host's atoms, these have drawn apart: Se–Sn from 2.70 to 3.45 Å. The sheet bends by 0.2 Å across the cell.", "Bader_charges_e": ["Se +0.68", "N -1.19"], "one_electron_levels_in_the_gap_eV": {"HSE06": ["0.04: up, filled, 80% on Se, 10% on N, 10% on Sn", "0.04: down, filled, 80% on Se, 10% on N, 10% on Sn"], "r²SCAN+rVV10 with spin–orbit coupling": ["0.04 (×2): filled"]}, "charge_correction_eV": 0.56, "nearest_atoms": ["Se 0.82 0.15 1.83", "N -0.82 -0.15 1.76", "Sn -2.17 0.47 0.27", "Sn 1.78 0.30 -0.62", "Se 1.64 2.72 1.83", "Sn -0.23 -3.21 -0.32", "Se 3.80 -0.80 1.38", "Se -2.22 2.74 1.72", "Se -4.08 -0.75 1.68", "Se -2.05 -1.73 -1.41", "Se 1.65 -3.90 1.37", "Se -0.33 1.57 -1.47", "Se -2.02 -4.05 1.51", "Se 1.71 -1.96 -1.84", "Sn -0.24 3.75 0.19"], "next_states_found": [{"higher_by_eV": {"HSE06": 0.01}, "net_spin_μB": 0, "structure": "One Se lies 0.39 Å outwards and 1.32 Å sideways from a site of Se, with 1 N at 1.87 Å and 2 Sn at 2.78 and 2.83 Å. From it, that site's other neighbours are 1 Sn at 4.40 Å. One N lies 0.26 Å beyond the sheet's outer plane of atoms, bridging two atoms, with 2 Se at 1.87 Å and 1 Sn at 2.19 Å. Of the host's atoms, these have drawn apart: Se–Sn from 2.70 to 3.41 Å. The sheet bends by 0.2 Å across the cell."}, {"higher_by_eV": {"HSE06": 0.15}, "net_spin_μB": 2, "structure": "One N lies 0.26 Å beyond the sheet's outer plane of atoms, with 1 Se at 1.69 Å and 1 Sn at 2.15 Å. Of the host's atoms, these have drawn apart: Se–Sn from 2.70 to 3.59 Å. The sheet bends by 0.2 Å across the cell."}]}, {"charge": 0, "method": "HSE06", "net_spin_μB": 1, "structure": "One N lies 0.36 Å beyond the sheet's outer plane of atoms, with 1 Se at 1.74 Å and 1 Sn at 2.10 Å. Of the host's atoms, these have drawn apart: Se–Sn from 2.70 to 3.36 Å. The sheet bends by 0.2 Å across the cell.", "largest_moments_μB": ["N 0.57", "Se 0.10"], "Bader_charges_e": ["N -0.99"], "one_electron_levels_in_the_gap_eV": {"HSE06": ["0.04: up, filled, 81% on Se, 10% on N, 9% on Sn", "0.17: up, filled, 78% on Se, 12% on N, 10% on Sn", "0.17: down, filled, 70% on Se, 20% on N, 10% on Sn", "1.36: down, empty, 60% on Se, 28% on Sn, 12% on N"], "r²SCAN+rVV10 with spin–orbit coupling": ["0.03: filled", "0.14: filled", "0.18: filled", "0.88: empty"]}, "nearest_atoms": ["N 0.00 0.00 2.11", "Se 1.51 -0.86 2.00", "Sn -1.04 0.61 0.39", "Se -3.03 -0.59 1.81", "Se -0.99 2.93 1.81", "Sn 1.07 -2.86 0.06", "Sn 3.02 0.51 0.07", "Se -0.86 -1.59 -1.22", "Se 0.95 1.55 -1.23", "Se -0.85 -3.92 1.70", "Se 2.97 2.71 1.70"]}, {"charge": -1, "method": "HSE06", "net_spin_μB": 0, "structure": "One N lies 0.33 Å beyond the sheet's outer plane of atoms, with 1 Se at 1.72 Å and 1 Sn at 2.06 Å. Of the host's atoms, these have drawn apart: Se–Sn from 2.70 to 3.27 Å. The sheet bends by 0.2 Å across the cell.", "Bader_charges_e": ["N -1.16"], "one_electron_levels_in_the_gap_eV": {"HSE06": ["0.25: filled, 68% on Se, 21% on N, 11% on Sn", "0.68: filled, 56% on Se, 27% on N, 17% on Sn"], "r²SCAN+rVV10 with spin–orbit coupling": ["0.21 (×2): filled", "0.58 (×2): filled"]}, "charge_correction_eV": 0.55, "nearest_atoms": ["N 0.00 0.00 2.09", "Se 1.48 -0.85 1.90", "Sn -1.05 0.60 0.43", "Se -1.04 2.95 1.82", "Se -3.08 -0.58 1.82", "Sn 1.06 -2.82 0.08", "Sn 2.98 0.49 0.08", "Se 0.90 1.59 -1.23", "Se -0.93 -1.58 -1.23", "Se 2.93 2.75 1.72", "Se -0.91 -3.91 1.73"]}], "lowest_neutral_shapes_of_the_search": [{"method": "r²SCAN+rVV10, roughly, in the small cell", "above_the_lowest_eV": 0.0, "net_spin_μB": 1, "structure": "One N lies 0.33 Å beyond the sheet's outer plane of atoms, with 1 Se at 1.75 Å and 1 Sn at 2.10 Å. Of the host's atoms, these have drawn apart: Se–Sn from 2.71 to 3.36 Å."}, {"method": "r²SCAN+rVV10, roughly, in the small cell", "above_the_lowest_eV": 0.5, "net_spin_μB": 1, "structure": "One N lies 1.44 Å from the sheet's middle plane, in a hollow, with 2 Se at 1.88 Å and 1 Sn at 2.10 Å. Of the host's atoms, these have drawn apart: Se–Sn from 2.71 to 3.25 Å (×2) and Se–Sn from 2.71 to 3.33 Å."}, {"method": "r²SCAN+rVV10, roughly, in the small cell", "above_the_lowest_eV": 1.04, "net_spin_μB": 1, "structure": "One N lies 1.09 Å beyond the sheet's outer plane of atoms, bridging two atoms, with 2 Se at 1.81 and 1.86 Å. Of the host's atoms, these have drawn apart: Se–Sn from 2.71 to 3.56 Å."}, {"method": "r²SCAN+rVV10, roughly, in the small cell", "above_the_lowest_eV": 1.15, "net_spin_μB": 1, "structure": "One N lies 1.21 Å beyond the sheet's outer plane of atoms, leaning from its nearest atom, with 1 Se at 1.73 Å. Of the host's atoms, these have drawn apart: Se–Sn from 2.71 to 3.53 Å."}], "the_same_neutral_atoms_as_another_defect": {"lower_by_eV": {"HSE06": 0.56, "r²SCAN+rVV10": 0.63}, "method": "HSE06", "net_spin_μB": 1, "structure": "One N lies 0.79 Å from the sheet's middle plane, in line with a site of Se along the normal, with 1 Se at 1.80 Å and 3 Sn at 2.26 (×2) and 2.48 Å. Of the host's atoms, these have drawn apart: Se–Sn from 2.70 to 3.46 Å (×2) and Se–Sn from 2.70 to 3.50 Å."}, "run_times": ["r²SCAN+rVV10 single point in our DFT code (36 atoms): 18 s on 4 vCPUs (AMD EPYC).", "r²SCAN+rVV10 rough relaxations of the search, up to eight in turn, in our DFT code, 22 runs (37 atoms): 36 to 1,488 s each on 4 vCPUs (AMD EPYC 9755).", "relaxations with a learned potential, and not DFT (37 atoms): 3 s on one shared H100.", "relaxations with the learned potential PET-MAD, and not DFT (37 atoms): 112 s on 16 vCPUs (AMD EPYC).", "r²SCAN+rVV10 single point in our DFT code, 6 runs (108 to 109 atoms): 64 to 247 s each on 16 vCPUs (AMD EPYC, AMD EPYC 9755, Intel Xeon 6975P-C).", "r²SCAN+rVV10 relaxation in our DFT code, 13 runs (109 atoms): 283 to 602 s each on 16 vCPUs (AMD EPYC 9755, Intel Xeon 6975P-C).", "HSE06 single point in our DFT code (108 atoms): 17 s on one H200.", "HSE06 relaxation in our DFT code, 13 runs (109 atoms): 17 to 112 s each on one H100.", "r²SCAN+rVV10 search for a lower electronic state in our DFT code, 4 runs (109 atoms): 545 to 863 s each on 16 vCPUs (AMD EPYC 9755, Intel Xeon 6975P-C, Intel Xeon Platinum 8488C).", "HSE06 search for a lower electronic state in our DFT code, 6 runs (109 atoms): 53 to 65 s each on one H100.", "screened hybrid single point in our DFT code (108 atoms): 58 s on one H200.", "screened hybrid single point with a search for a lower electronic state in our DFT code, 4 runs (109 atoms): 69 to 158 s each on one H100.", "rev-vdW-DF2 single point in our DFT code (108 atoms): 41 s on 16 vCPUs (AMD EPYC).", "rev-vdW-DF2 relaxation with a search for a lower electronic state in our DFT code, 4 runs (109 atoms): 234 to 820 s each on 16 vCPUs (AMD EPYC 9755, Intel Xeon 6975P-C, Intel Xeon Platinum 8488C).", "r²SCAN+rVV10 spin–orbit single point in our DFT code (108 atoms): 20 s on one H200.", "r²SCAN+rVV10 spin–orbit single point with a search for a lower electronic state in our DFT code, 4 runs (109 atoms): 17 to 49 s each on one H100.", "r²SCAN+rVV10 search for a lower electronic state in our DFT code, in which at least one calculation stopped for want of memory, 2 runs (109 atoms): 290 to 314 s each on 16 vCPUs (AMD EPYC 9755, Intel Xeon 6975P-C).", "r²SCAN+rVV10 search for a lower electronic state in our DFT code, 2 runs (109 atoms): 25 to 28 s each on one H100."]}